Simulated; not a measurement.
{"formula": "Rb3Na2Cl3F2", "space_group": "I4/mmm", "property": "refractive index and optical absorption", "method": {"name": "r²SCAN+rVV10 by independent particles, moved to HSE06's gap, without excitons, local fields, phonons or spin–orbit coupling", "program": "dft", "known_error": "In our tests on 54 crystals with direct gaps over 1.2 eV, it missed the refractive index measured below the gap by 3% on average, while Abbe numbers were about a quarter too high, and absorption near the edge was often only half the measured."}, "notes": ["The onsets rest on HSE06's gap, which is too narrow in such halides, and leave out excitons, which lower a real edge and so take back part of that error. In our tests on five, that gap lay from 1.5 eV under the measured edge of absorption to 0.3 above it.", "The remaining notes are on the crystal's structure and ground state.", "The gap of a halide in r²SCAN+rVV10 is typically 25 to 35% too narrow, by our tests."], "structure": {"cell": {"a": 4.493, "c": 25.388}, "sites": [["Rb", "2a", 0, 0, 0], ["Rb", "4e", 0, 0, 0.3659], ["Na", "4e", 0, 0, 0.2316], ["Cl", "2b", 0, 0, 0.5], ["Cl", "4e", 0, 0, 0.1259], ["F", "4d", 0, 0.5, 0.25]], "relaxed_in": "r²SCAN+rVV10", "starting_structure": "a calculated one from the Alexandria database"}, "values": {"refractive_index_at_long_wavelengths": 1.51, "electronic_permittivity": 2.28, "refractive_index_at_589_nm": 1.52, "birefringence_at_long_wavelengths": 0.001, "birefringence_at_589_nm": 0.001, "abbe_number": 55, "onset_of_direct_absorption_at_1_per_μm_eV": 6.51, "onset_above_band_gap_eV": 0.27, "onset_of_direct_absorption_at_10_per_μm_eV": 7.4, "direct_absorption_at_589_nm_per_μm": 0, "efficiency_of_an_ideal_solar_cell_0.5_μm_thick_by_direct_absorption_percent": 0.0}, "ground_state": {"method": "r²SCAN+rVV10", "program": "dft", "energy_above_hull_meV_per_atom": 84, "magnetic_order": "none"}, "notes_on_the_results": {"notes": ["Every transition is moved up by 0.82 eV, which makes the least direct gap 6.24 eV, as in HSE06. That is also its band gap.", "The transition across r²SCAN+rVV10's least direct gap, at Γ, is allowed: its Kane energy 2|p|²/m is 1.03 eV, as a mean over polarisations (1.5 across c and 0.00 along c). That is summed over the 2 transitions within about 0.03 eV of the lowest.", "Some polarisation reaches 1 per μm at 6.35 eV, and at 6.55 eV all of them do, a spread of 0.20 eV. By axis, it is first reached at 6.35 eV across c and 6.55 eV along c.", "Up to 13 eV, the mean ε₂, smoothed by 0.1 eV, has peaks of 2.5 at 9.3 eV and 3.3 at 12.3 eV."]}, "run_times": {"this_property": ["HSE06 single point with band energies (10 atoms, 25 k-points, bands at 4 k-points): 10 s on 16 vCPUs (Intel Xeon).", "r²SCAN+rVV10 single point with independent-particle optics (10 atoms, 100 k-points, 50-point k-mesh for the optics, 87 bands, k·p interpolation between the k-points): 36 s on 4 vCPUs (Intel Xeon).", "r²SCAN+rVV10 single point with independent-particle optics (10 atoms, 100 k-points, 1 k-point for the optics, 27 empty bands): 29 s on 4 vCPUs (Intel Xeon).", "Together these used 7.0 vCPU-minutes."]}}